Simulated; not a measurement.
{"formula": "AgCo(SeO4)2", "space_group": "C2/m", "property": "phonon spectrum", "method": {"name": "harmonic phonons by finite displacements in r²SCAN+U", "program": "Our DFT code for the forces and phonopy 4.13 for the interpolation, with our own scripts for the force constants and sums", "known_error": "In our tests of r²SCAN, 11 of 136 crystals with a measured structure had an imaginary mode, and in 7 crystals whose lowest mode was at 20i to 73i cm⁻¹, VASP's lay within 9 cm⁻¹ of it."}, "notes": ["The force constants are from frozen waves at 6 distinct wavevectors, on a superlattice that is at least 9 Å across.", "The LO–TO splitting is from Born charges and ε∞ found by perturbation theory in our DFT code with PBEsol+U, on the crystal as relaxed in PBEsol+U, with a U of 5 eV on Ag and 3.32 eV on Co, so the longitudinal modes and the highest frequency are less sure than the rest.", "The optical frequencies at Γ are without the shift of the longitudinal modes.", "The zone's boundary is listed only where a wave doubles the cell.", "The dispersion's lines are in the reciprocal axes of the conventional cell, and run from Γ up to the wave that doubles the primitive cell. A point with * is interpolated, which is least sure for the lowest branches, and can make a real mode imaginary. At ζ = 0 the longitudinal modes have their shift for that direction. On a superlattice under 10 Å across, a low mode with * can be off by half or more, as one was in our test of HfVGe.", "A negative frequency is an imaginary one.", "Wavevectors q are in the reciprocal axes of the conventional cell.", "The remaining notes are on the crystal's structure and ground state.", "r²SCAN+U can choose the wrong magnetic order, or give one to a crystal that really has none."], "caution": "Some of these results are doubtful; see the notes after them.", "values": {"has_imaginary_modes": true, "most_imaginary_frequency_cm-1": -36, "most_imaginary_at": "q = (1, 0, 0)", "highest_frequency_cm-1": 918, "optical_frequencies_at_gamma_cm-1": [46, 83, 111, 114, 125, 158, 161, 162, 167, 200, 213, 215, 255, 288, 334, 337, 343, 347, 363, 380, 382, 399, 416, 475, 479, 724, 774, 789, 793, 818, 832, 870, 878], "highest_longitudinal_frequency_at_gamma_cm-1": 918, "frequencies_at_zone_boundary_cm-1": {"q = (1, 0, 0)": [-36, 61, 61, 86, 99, 114, 114, 131, 160, 160, 164, 183, 191, 205, 230, 247, 260, 316, 325, 328, 345, 372, 378, 405, 423, 426, 479, 493, 730, 781, 797, 811, 821, 836, 882, 882], "q = (0, 0, 1/2)": [-34, 55, 69, 72, 83, 92, 98, 115, 133, 162, 169, 200, 211, 218, 224, 230, 311, 329, 343, 350, 350, 360, 360, 381, 406, 411, 481, 489, 741, 758, 784, 798, 828, 829, 878, 888], "q = (1, 0, 1/2)": [49, 58, 89, 101, 110, 115, 120, 130, 142, 157, 161, 183, 196, 204, 221, 223, 281, 308, 329, 342, 356, 363, 366, 395, 421, 424, 483, 493, 746, 764, 796, 812, 820, 829, 875, 885], "q = (1/2, 1/2, 0)": [58, 68, 70, 90, 119, 128, 133, 150, 162, 174, 181, 187, 201, 210, 227, 248, 250, 322, 330, 356, 363, 365, 382, 383, 395, 433, 452, 499, 763, 781, 796, 818, 822, 848, 874, 879], "q = (1/2, 1/2, 1/2)": [69, 77, 85, 92, 96, 129, 138, 156, 171, 178, 181, 184, 201, 208, 218, 236, 286, 295, 340, 347, 357, 364, 383, 386, 404, 411, 480, 486, 772, 773, 790, 815, 817, 836, 875, 878]}, "dispersion_cm-1": {"(ζ, 0, 0)": {"ζ = 0": [0, 0, 0, 46, 83, 111, 114, 126, 159, 161, 162, 167, 200, 215, 222, 259, 288, 334, 337, 343, 347, 365, 380, 382, 399, 439, 475, 479, 724, 774, 793, 808, 819, 832, 878, 903], "ζ = 1/2*": [11, 46, 50, 77, 81, 108, 110, 127, 151, 158, 168, 180, 194, 207, 234, 238, 296, 318, 327, 339, 355, 364, 370, 398, 401, 439, 466, 498, 727, 777, 793, 813, 818, 834, 879, 894], "ζ = 1": [-36, 61, 61, 86, 99, 114, 114, 131, 160, 160, 164, 183, 191, 205, 230, 247, 260, 316, 325, 328, 345, 372, 378, 405, 423, 426, 479, 493, 730, 781, 797, 811, 821, 836, 882, 882]}, "(0, ζ, 0)": {"ζ = 0": [0, 0, 0, 46, 88, 114, 120, 125, 158, 161, 162, 168, 213, 215, 232, 255, 288, 334, 337, 343, 361, 363, 380, 395, 399, 416, 475, 479, 724, 789, 793, 818, 832, 865, 870, 878], "ζ = 1/2*": [53, 70, 71, 96, 113, 119, 146, 152, 158, 173, 177, 191, 201, 217, 219, 251, 278, 287, 338, 341, 364, 367, 382, 384, 414, 419, 474, 483, 771, 778, 796, 814, 826, 851, 873, 875], "ζ = 1": [-36, 61, 61, 86, 99, 114, 114, 131, 160, 160, 164, 183, 191, 205, 230, 247, 260, 316, 325, 328, 345, 372, 378, 405, 423, 426, 479, 493, 730, 781, 797, 811, 821, 836, 882, 882]}, "(0, 0, ζ)": {"ζ = 0": [0, 0, 0, 46, 83, 111, 114, 126, 161, 162, 164, 167, 200, 213, 215, 255, 288, 334, 341, 343, 347, 364, 380, 382, 399, 416, 479, 489, 724, 774, 793, 801, 821, 832, 877, 878], "ζ = 1/4*": [-31, 36, 48, 55, 96, 104, 109, 109, 141, 163, 176, 182, 204, 212, 226, 240, 300, 335, 335, 347, 349, 363, 373, 381, 402, 414, 480, 489, 731, 768, 788, 799, 824, 831, 877, 884], "ζ = 11/24*": [-34, 55, 65, 75, 82, 94, 98, 115, 133, 162, 169, 199, 211, 217, 225, 230, 311, 329, 342, 350, 350, 360, 361, 381, 406, 411, 481, 489, 740, 758, 784, 798, 828, 830, 878, 888], "ζ = 1/2": [-34, 55, 69, 72, 83, 92, 98, 115, 133, 162, 169, 200, 211, 218, 224, 230, 311, 329, 343, 350, 350, 360, 360, 381, 406, 411, 481, 489, 741, 758, 784, 798, 828, 829, 878, 888]}}, "density_of_states": {"bin_width_cm-1": 50, "percent_of_modes": [1, 10, 11, 13, 9, 3, 7, 12, 5, 6, 0, 0, 0, 0, 1, 7, 8, 6, 0], "percent_imaginary": 0.2}, "mean_frequency_cm-1": null, "zero_point_energy_meV_per_atom": null, "vibrational_entropy_J_per_K_mol_atoms": null, "isochoric_heat_capacity_J_per_K_mol_atoms": null}, "structure": {"cell": {"a": 8.235, "b": 5.525, "c": 7.002, "beta": 92.13}, "sites": [["Ag", "2a", 0, 0, 0], ["Co", "2c", 0, 0, 0.5], ["Se", "4i", 0.3514, 0, 0.2698], ["O", "4i", 0.2392, 0, 0.4572], ["O", "4i", 0.2542, 0, 0.0595], ["O", "8j", 0.0306, 0.2556, 0.7232]], "relaxed_in": "r²SCAN+U (U = 2.3 eV on Co)", "starting_structure": "a calculated one, made by putting other elements into a structure from the Materials Project or the Crystallography Open Database and relaxing it with the learned potential PET-OMat"}, "ground_state": {"method": "r²SCAN+U", "program": "our DFT code", "energy_above_hull_meV_per_atom": 4, "magnetic_order": "antiferromagnetic"}, "notes_on_the_results": {"notes": ["There are imaginary modes at 2 of the 6 wavevectors that were calculated. The lowest calculated mode is 36i cm⁻¹ at the zone-boundary point q = (1, 0, 0). It has 88% of its kinetic energy on O and 12% on Se. O moves furthest. So the crystal would distort at 0 K, unless zero-point motion prevents it. Heat can make such a structure stable, which harmonic phonons can't show.", "The sums over the modes don't count as values, since they need every mode to be real. With every imaginary mode, which is 0.2% of all, taken as a real one of the same size, the sums over the zone give a mean frequency of 372 cm⁻¹, a zero-point energy of 69.3 meV per atom, and at 298 K an entropy of 21.5 and a heat capacity of 18.6 J/(K·mol of atoms). The lowest gap in the spectrum runs from 439 to 452 cm⁻¹.", "The forces are those of its calculated antiferromagnetic order at 0 K.", "The remaining notes are on the crystal's structure and ground state.", "The crystal has moments on Ag, which has no U, and in our tests on such compounds the gap in r²SCAN+U was typically a third of HSE06's."]}, "run_times": {"this_property": ["Our DFT code, r²SCAN+U single point, 101 runs (spin-polarised): from 29 s (24 atoms, 192 k-points) to 5.5 min (48 atoms, 96 k-points) on 16 vCPUs, summing to 4.3 h.", "Our DFT code, PBEsol+U single point, 4 runs (24 atoms, spin-polarised): from 10 s (18 k-points, light settings) to 18 s (32 k-points) on 4 vCPUs (AMD EPYC), summing to 55 s.", "Our DFT code, PBEsol+U single point, 2 runs (24 atoms, spin-polarised): 19 s (128 k-points) and 34 s (280 k-points) on 16 vCPUs (AMD EPYC).", "Our DFT code, PBEsol+U search for the lowest filling of the orbitals, 2 runs (24 atoms, 12 k-points, spin-polarised, light settings): 9 to 67 s each on 4 vCPUs (AMD EPYC).", "Our DFT code, PBEsol+U relaxation, 2 runs (24 atoms, spin-polarised): 47 s (72 k-points, 13 steps) and 74 s (280 k-points, 11 steps) on 16 vCPUs (AMD EPYC).", "Our DFT code, PBEsol+U single point with band energies, 3 runs (24 atoms, 280 k-points, spin-polarised): from 29 s (bands at 20 k-points) to 39 s (bands at 134 k-points) on 16 vCPUs (AMD EPYC), summing to 1.8 min.", "Our DFT code, PBEsol+U DFPT permittivity and Born charges with their ground state (24 atoms, 120 k-points, further k-points of its own for the field's response, spin-polarised): 7.5 min on 16 vCPUs (AMD EPYC).", "phonopy, phonon spectrum and thermal properties from given force constants (12 atoms): 4 s on 4 vCPUs (AMD EPYC).", "phonopy, phonon density of states from given force constants (12 atoms): 4 s on 4 vCPUs (AMD EPYC).", "phonopy, phonon dispersion from given force constants (12 atoms): 2 s on 4 vCPUs (AMD EPYC).", "Together these used 72 vCPU-hours."]}}